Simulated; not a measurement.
{"material": "amorphous SiO₂/largely crystalline HfO₂ with an oxide layer of 75% Zr and 25% Ca", "family": "dipole layers between amorphous silica and largely crystalline hafnia", "design": {"dopant": "Zr", "codopant": "Ca", "share": 25}, "added_cations_1e14_per_cm2": {"Ca": 1.81, "Zr": 5.44}, "method": "Learned potentials made this structure. NEP89 quenched the two films, and PET-MAD relaxed them, and then, with every mass set to 25 u, melted the middle of the stack at 5000 K, held it at 3200 K for 4.5 ps, cooled it to 1400 K in 9 ps and then to 100 K, and relaxed it. r²SCAN at 500 eV (PAW, Γ point, dipole correction) then relaxed it for up to 12 steps, towards 0.12 eV/Å. Atoms tagged 0 stayed where the potentials put them, and those tagged 2 moved as one body. The undoped stacks' and crystalline oxides' values were calculated beforehand in the DFT code, with the same PAW files. A threshold shift is the vacuum step of a blank, which is the same stack with a layer of HfO₂, less this stack's.", "check_against_measurements": "This method missed its check: for six elements, differences between mean shifts were 0.32 V off, where 0.25 was allowed and predicting no change gives 0.44. That supports a large change's direction, and not its size. The other quantities are unchecked. No measured shift was compared for Ca. No measured shift was compared for Zr.", "limits": "There is no silicon channel, gate metal or fixed charge, and the layer was put at the interface by hand. The potentials have no explicit long-range electrostatics. PET-MAD's energies favour large dipoles more than r²SCAN's do, so it probably exaggerates differences between layers. The slab's free faces can set its gap. The melt's height is fixed by an assumed volume for each oxide, which the added thickness mostly repeats.", "note": "This is one small glass. Its step scatters from glass to glass by 0.6 to 1.2 V, depending on the layer, so only the mean of many is a prediction. A state's shares are as the DFT code divides it among the atoms, and another division would give other shares.", "zero_of_the_shifts": "The blank only adds HfO₂ to HfO₂, which should shift nothing, yet its vacuum step lies 0.26 ± 0.05 V from that of the stack with no layer, for an unknown cause. So the zero of these shifts is unsure by about that much, and those from the blank were mostly more negative than the measured ones.", "threshold_shift_of_all_cells_V": {"mean": -0.308, "standard_error": 0.065, "cells": 126, "mean_from_the_stack_with_no_layer": -0.053}, "r2SCAN": {"vacuum_step_hafnia_less_silica_eV": -1.485, "slab_gap_eV": 4.412, "highest_filled_state_shares": {"O": 0.95, "Si": 0.01, "Hf": 0.02, "Zr": 0.03, "Ca": 0.0}, "lowest_empty_state_shares": {"O": 0.4, "Si": 0.0, "Hf": 0.6, "Zr": 0.01, "Ca": 0.0}, "threshold_shift_V": -0.016, "largest_force_left_eV_per_angstrom": 0.081, "dopants": {"Ca": {"effective_coordination_number": 5.52, "oxygen_bond_angstrom": 2.362, "share_of_its_oxygens_on_Si": 0.42, "share_of_its_oxygens_on_Hf": 0.42}, "Zr": {"effective_coordination_number": 5.05, "oxygen_bond_angstrom": 2.046, "share_of_its_oxygens_on_Si": 0.3, "share_of_its_oxygens_on_Hf": 0.48}}, "Si_O_Si_bridges": 44, "oxygens_on_one_Si": 8, "O_O_bonds": 0}, "structure_from_the_learned_potentials": {"cell_angstrom": [10.5, 10.5, 29.0], "elements": "O Si O O O O Si O O O Si O O O Si O O Si O Si O Si O O O Si O Si Si O Si Si O O O O Si O O O O O Si O O O O O Si Si Si Si O O O O O O O O Si O O Si Si Si O O Si O Si O O Hf O Hf Hf Hf Hf O Hf O Hf Hf O O Hf O Hf O Hf O Hf O O Hf O O O Hf O Hf O O O O O O O O O O Hf O O O O O O O O O O O Hf Hf Hf O Hf O O Hf O O O O Hf O Hf O Hf O O O Zr O O Zr O Zr O Ca O Zr O Zr O O O O O O O O Ca Zr", "tags": "0101000010011010010001010111010000100011110111101101010110111110100100111122112212211212121122221111122122211221212221111222122111121211122221211111111111111111111111", "positions_angstrom": [[2.121, 7.28, 5.181], [6.596, 8.788, 9.842], [10.264, 1.556, 7.916], [1.771, 6.477, 14.856], [2.691, 8.242, 7.67], [8.355, 8.876, 6.735], [4.831, 10.38, 6.064], [0.05, 10.174, 5.955], [3.69, 3.2, 14.756], [6.27, 8.581, 8.303], [0.687, 0.964, 6.692], [2.738, 8.928, 10.833], [1.521, 2.62, 9.848], [10.127, 7.461, 5.552], [2.375, 7.352, 10.964], [0.096, 8.623, 7.968], [5.405, 4.219, 6.331], [5.155, 6.122, 10.089], [1.073, 3.748, 7.521], [0.381, 2.865, 8.675], [3.674, 9.359, 5.486], [9.066, 2.66, 10.914], [3.021, 3.514, 5.658], [8.177, 8.946, 10.305], [0.8, 4.905, 5.197], [3.405, 6.585, 14.689], [6.963, 5.035, 13.419], [4.137, 9.671, 13.956], [0.868, 6.426, 5.765], [6.016, 5.057, 10.9], [1.425, 3.586, 5.945], [3.498, 0.993, 8.287], [4.831, 1.484, 5.59], [4.603, 10.494, 7.657], [6.245, 10.29, 10.42], [6.742, 6.724, 6.574], [9.913, 8.779, 6.505], [4.023, 2.496, 7.889], [3.501, 0.735, 9.88], [2.46, 3.375, 12.346], [0.248, 8.517, 14.373], [7.776, 3.301, 11.638], [6.857, 8.356, 6.817], [3.61, 6.334, 10.623], [1.599, 7.156, 12.358], [9.6, 3.418, 9.554], [5.815, 7.55, 10.495], [1.055, 6.288, 7.383], [3.752, 3.863, 13.269], [6.479, 4.169, 12.153], [1.317, 7.613, 8.273], [0.718, 7.091, 13.73], [0.813, 2.128, 5.542], [9.845, 6.307, 13.519], [2.126, 0.716, 7.435], [5.094, 3.376, 12.506], [1.859, 0.842, 11.846], [6.137, 9.443, 5.821], [8.675, 1.14, 10.499], [1.3, 7.129, 9.789], [3.128, 10.434, 11.227], [10.401, 2.61, 11.898], [3.788, 5.468, 13.547], [5.452, 5.758, 6.944], [7.794, 10.396, 11.036], [3.242, 7.932, 6.153], [4.287, 6.706, 6.337], [5.585, 9.777, 14.637], [4.372, 2.923, 6.346], [5.309, 5.519, 8.551], [1.468, 2.426, 11.472], [9.936, 7.104, 17.867], [4.437, 9.718, 20.19], [8.099, 5.776, 17.982], [2.609, 3.405, 21.798], [4.36, 4.819, 22.284], [4.259, 5.824, 18.148], [9.678, 3.13, 19.673], [4.359, 10.066, 22.297], [6.114, 5.931, 22.004], [6.185, 8.258, 19.666], [9.608, 3.401, 21.802], [0.859, 4.816, 22.284], [2.675, 8.366, 19.692], [2.513, 7.03, 18.103], [2.609, 0.679, 22.001], [9.642, 8.348, 19.75], [4.358, 8.692, 23.769], [0.926, 0.424, 18.346], [7.856, 3.444, 23.757], [4.401, 0.523, 18.555], [4.259, 1.993, 19.953], [9.61, 2.15, 23.386], [2.609, 8.653, 21.814], [4.356, 3.447, 23.755], [0.86, 10.064, 22.297], [2.586, 1.732, 17.972], [8.008, 7.185, 19.635], [0.904, 2.014, 19.859], [0.961, 5.803, 18.581], [0.983, 2.014, 15.736], [7.861, 4.817, 22.287], [0.859, 6.251, 23.815], [7.832, 9.718, 20.193], [4.36, 1.008, 23.814], [6.107, 3.406, 21.8], [6.107, 8.654, 21.814], [5.377, 4.077, 17.84], [7.719, 4.535, 19.792], [0.86, 1.007, 23.816], [0.862, 3.445, 23.755], [7.714, 1.305, 16.567], [2.61, 7.398, 23.393], [4.364, 4.582, 20.123], [7.865, 6.25, 23.818], [9.609, 0.674, 22.006], [6.112, 0.679, 22.004], [0.868, 7.228, 20.036], [9.834, 4.525, 18.143], [2.534, 4.507, 18.137], [0.835, 9.781, 20.064], [9.611, 5.929, 22.0], [9.608, 8.65, 21.812], [4.36, 6.252, 23.813], [6.022, 3.289, 19.705], [7.858, 10.064, 22.299], [6.11, 2.155, 23.385], [9.411, 9.636, 18.209], [2.606, 3.15, 19.661], [8.022, 1.993, 19.992], [9.715, 1.728, 18.058], [2.61, 2.155, 23.383], [6.184, 6.725, 18.029], [2.608, 5.931, 21.999], [2.742, 9.778, 18.27], [8.095, 9.336, 15.663], [7.89, 0.575, 18.569], [7.86, 1.005, 23.819], [9.611, 7.397, 23.393], [0.86, 8.692, 23.769], [6.111, 7.4, 23.395], [4.4, 7.228, 19.73], [7.855, 8.691, 23.771], [4.691, 1.167, 16.587], [8.502, 5.332, 14.631], [4.194, 10.256, 12.426], [6.488, 2.213, 14.532], [6.182, 2.685, 16.41], [6.127, 9.608, 18.15], [7.401, 0.433, 14.478], [4.261, 6.414, 16.062], [6.176, 8.117, 16.144], [9.277, 1.233, 14.473], [2.916, 1.745, 15.832], [7.811, 10.348, 12.621], [9.526, 2.471, 15.996], [9.884, 4.046, 14.922], [2.957, 0.093, 14.636], [3.746, 8.078, 14.066], [7.747, 4.116, 16.517], [8.179, 6.724, 16.085], [0.891, 4.542, 20.191], [6.177, 1.725, 18.433], [0.631, 10.05, 16.505], [0.685, 0.213, 14.077], [9.776, 8.607, 16.285]]}, "structure_after_r2SCAN": {"cell_angstrom": [10.5, 10.5, 29.0], "elements": "O Si O O O O Si O O O Si O O O Si O O Si O Si O Si O O O Si O Si Si O Si Si O O O O Si O O O O O Si O O O O O Si Si Si Si O O O O O O O O Si O O Si Si Si O O Si O Si O O Hf O Hf Hf Hf Hf O Hf O Hf Hf O O Hf O Hf O Hf O Hf O O Hf O O O Hf O Hf O O O O O O O O O O Hf O O O O O O O O O O O Hf Hf Hf O Hf O O Hf O O O O Hf O Hf O Hf O O O Zr O O Zr O Zr O Ca O Zr O Zr O O O O O O O O Ca Zr", "tags": "0101000010011010010001010111010000100011110111101101010110111110100100111122112212211212121122221111122122211221212221111222122111121211122221211111111111111111111111", "positions_angstrom": [[2.121, 7.28, 5.181], [6.676, 8.726, 9.828], [10.264, 1.556, 7.916], [1.937, 6.28, 14.81], [2.691, 8.242, 7.67], [8.355, 8.876, 6.735], [4.831, 10.38, 6.064], [0.05, 10.174, 5.955], [3.805, 3.035, 14.654], [6.27, 8.581, 8.303], [0.687, 0.964, 6.692], [2.747, 8.865, 10.823], [1.537, 2.544, 9.817], [10.127, 7.461, 5.552], [2.431, 7.278, 10.922], [0.096, 8.623, 7.968], [5.405, 4.219, 6.331], [5.225, 6.075, 10.095], [1.073, 3.748, 7.521], [0.381, 2.865, 8.675], [3.674, 9.359, 5.486], [9.129, 2.589, 10.886], [3.021, 3.514, 5.658], [8.285, 8.863, 10.175], [0.8, 4.905, 5.197], [3.567, 6.404, 14.602], [7.025, 4.878, 13.409], [4.31, 9.48, 13.874], [0.868, 6.426, 5.765], [6.08, 4.991, 10.891], [1.425, 3.586, 5.945], [3.498, 0.993, 8.287], [4.831, 1.484, 5.59], [4.603, 10.494, 7.657], [6.37, 10.213, 10.464], [6.742, 6.724, 6.574], [9.913, 8.779, 6.505], [4.023, 2.496, 7.889], [3.543, 0.69, 9.874], [2.535, 3.273, 12.275], [0.355, 8.26, 14.298], [7.831, 3.196, 11.606], [6.857, 8.356, 6.817], [3.679, 6.299, 10.579], [1.715, 6.97, 12.316], [9.622, 3.422, 9.559], [5.925, 7.483, 10.503], [1.055, 6.288, 7.383], [3.846, 3.709, 13.178], [6.537, 4.056, 12.112], [1.317, 7.613, 8.273], [0.858, 6.845, 13.682], [0.813, 2.128, 5.542], [10.01, 6.02, 13.472], [2.126, 0.716, 7.435], [5.178, 3.205, 12.409], [1.919, 0.756, 11.837], [6.137, 9.443, 5.821], [8.78, 1.07, 10.44], [1.322, 7.097, 9.776], [3.186, 10.358, 11.205], [10.454, 2.54, 11.87], [3.923, 5.31, 13.438], [5.452, 5.758, 6.944], [7.957, 10.288, 10.972], [3.242, 7.932, 6.153], [4.287, 6.706, 6.337], [5.78, 9.544, 14.509], [4.372, 2.923, 6.346], [5.309, 5.519, 8.551], [1.51, 2.332, 11.441], [10.16, 6.799, 17.795], [4.68, 9.421, 20.078], [8.328, 5.497, 17.9], [2.849, 3.09, 21.69], [4.6, 4.504, 22.176], [4.481, 5.549, 18.038], [9.909, 2.816, 19.568], [4.599, 9.752, 22.189], [6.354, 5.616, 21.895], [6.409, 7.967, 19.555], [9.848, 3.087, 21.694], [1.099, 4.502, 22.176], [2.897, 8.07, 19.581], [2.729, 6.738, 18.008], [2.849, 0.364, 21.893], [9.875, 8.043, 19.646], [4.598, 8.378, 23.661], [1.168, 0.132, 18.216], [8.095, 3.129, 23.648], [4.639, 0.238, 18.45], [4.497, 1.697, 19.854], [9.85, 1.836, 23.277], [2.848, 8.338, 21.706], [4.596, 3.132, 23.646], [1.1, 9.75, 22.189], [2.829, 1.439, 17.897], [8.23, 6.887, 19.548], [1.135, 1.707, 19.752], [1.187, 5.499, 18.48], [1.188, 1.722, 15.762], [8.101, 4.502, 22.179], [1.099, 5.936, 23.706], [8.055, 9.418, 20.088], [4.6, 0.693, 23.706], [6.346, 3.092, 21.692], [6.347, 8.34, 21.706], [5.585, 3.794, 17.734], [7.952, 4.228, 19.68], [1.1, 0.692, 23.707], [1.102, 3.131, 23.646], [7.932, 1.037, 16.467], [2.85, 7.083, 23.285], [4.588, 4.289, 20.017], [8.105, 5.936, 23.709], [9.849, 0.359, 21.898], [6.351, 0.365, 21.895], [1.097, 6.915, 19.946], [10.058, 4.21, 18.029], [2.766, 4.206, 18.023], [1.059, 9.473, 19.932], [9.851, 5.614, 21.891], [9.847, 8.336, 21.704], [4.599, 5.937, 23.705], [6.24, 3.002, 19.606], [8.098, 9.75, 22.191], [6.35, 1.84, 23.276], [9.592, 9.317, 18.098], [2.836, 2.85, 19.556], [8.257, 1.682, 19.91], [9.925, 1.416, 17.979], [2.85, 1.841, 23.275], [6.412, 6.442, 17.915], [2.848, 5.616, 21.89], [2.987, 9.484, 18.162], [8.276, 9.076, 15.569], [8.115, 0.281, 18.473], [8.1, 0.691, 23.711], [9.851, 7.082, 23.285], [1.1, 8.378, 23.661], [6.351, 7.085, 23.286], [4.626, 6.936, 19.616], [8.095, 8.376, 23.662], [4.909, 0.938, 16.484], [8.649, 5.048, 14.558], [4.284, 10.126, 12.366], [6.701, 1.972, 14.438], [6.415, 2.422, 16.329], [6.346, 9.32, 18.032], [7.618, 0.183, 14.393], [4.454, 6.203, 15.95], [6.386, 7.842, 16.017], [9.508, 0.968, 14.418], [3.137, 1.559, 15.762], [8.088, 10.13, 12.544], [9.742, 2.212, 15.924], [10.042, 3.746, 14.786], [3.156, -0.116, 14.614], [3.884, 7.896, 13.97], [7.949, 3.885, 16.419], [8.422, 6.472, 16.008], [1.127, 4.23, 20.079], [6.413, 1.443, 18.34], [0.836, 9.722, 16.42], [0.891, -0.077, 14.07], [9.931, 8.301, 16.211]]}, "run_times": ["melt and quench of 2 cells with the learned potential PET-MAD, 64 runs (166 atoms): 1,982 to 6,646 s each on 4 vCPUs (AMD EPYC, Intel Xeon).", "r²SCAN relaxation, 126 runs (166 atoms): 110 to 870 s each on 16 vCPUs (AMD EPYC, Intel Xeon).", "HSE06 single point, 4 runs (166 atoms): 451 to 991 s each on 16 vCPUs (AMD EPYC, Intel Xeon)."]}